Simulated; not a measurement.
{"material": "amorphous SiO₂/largely crystalline HfO₂ with an oxide layer of 75% Sn and 25% Mo", "family": "dipole layers between amorphous silica and largely crystalline hafnia", "design": {"dopant": "Sn", "codopant": "Mo", "share": 25}, "added_cations_1e14_per_cm2": {"Mo": 1.81, "Sn": 5.44}, "method": "Learned potentials made this structure. NEP89 quenched the two films, and PET-MAD relaxed them, and then, with every mass set to 25 u, melted the middle of the stack at 5000 K, held it at 3200 K for 4.5 ps, cooled it to 1400 K in 9 ps and then to 100 K, and relaxed it. r²SCAN at 500 eV (PAW, Γ point, dipole correction) then relaxed it for up to 12 steps, towards 0.12 eV/Å. Atoms tagged 0 stayed where the potentials put them, and those tagged 2 moved as one body. The undoped stacks' and crystalline oxides' values were calculated beforehand in the DFT code, with the same PAW files. A threshold shift is the vacuum step of a blank, which is the same stack with a layer of HfO₂, less this stack's.", "check_against_measurements": "This method missed its check: for six elements, differences between mean shifts were 0.32 V off, where 0.25 was allowed and predicting no change gives 0.44. That supports a large change's direction, and not its size. The other quantities are unchecked. No measured shift was compared for Mo. No measured shift was compared for Sn.", "limits": "There is no silicon channel, gate metal or fixed charge, and the layer was put at the interface by hand. The potentials have no explicit long-range electrostatics. PET-MAD's energies favour large dipoles more than r²SCAN's do, so it probably exaggerates differences between layers. The slab's free faces can set its gap. The melt's height is fixed by an assumed volume for each oxide, which the added thickness mostly repeats.", "note": "This is one small glass. Its step scatters from glass to glass by 0.6 to 1.2 V, depending on the layer, so only the mean of many is a prediction. A state's shares are as the DFT code divides it among the atoms, and another division would give other shares.", "zero_of_the_shifts": "The blank only adds HfO₂ to HfO₂, which should shift nothing, yet its vacuum step lies 0.26 ± 0.05 V from that of the stack with no layer, for an unknown cause. So the zero of these shifts is unsure by about that much, and those from the blank were mostly more negative than the measured ones. This layer's mean shift is negative from the blank and positive from the stack with no layer, so the calculation doesn't show which way it moves a threshold.", "threshold_shift_of_all_cells_V": {"mean": -0.128, "standard_error": 0.074, "cells": 120, "mean_from_the_stack_with_no_layer": 0.146}, "r2SCAN": {"vacuum_step_hafnia_less_silica_eV": -1.55, "slab_gap_eV": 2.268, "highest_filled_state_shares": {"O": 0.95, "Si": 0.0, "Hf": 0.05, "Sn": 0.0, "Mo": 0.0}, "lowest_empty_state_shares": {"O": 0.4, "Si": 0.0, "Hf": 0.03, "Sn": 0.07, "Mo": 0.5}, "threshold_shift_V": -0.13, "largest_force_left_eV_per_angstrom": 0.096, "dopants": {"Mo": {"effective_coordination_number": 4.47, "oxygen_bond_angstrom": 1.816, "share_of_its_oxygens_on_Si": 0.1, "share_of_its_oxygens_on_Hf": 0.5}, "Sn": {"effective_coordination_number": 4.99, "oxygen_bond_angstrom": 2.02, "share_of_its_oxygens_on_Si": 0.36, "share_of_its_oxygens_on_Hf": 0.44}}, "Si_O_Si_bridges": 42, "oxygens_on_one_Si": 12, "O_O_bonds": 0}, "structure_from_the_learned_potentials": {"cell_angstrom": [10.5, 10.5, 30.0], "elements": "O O Si O O Si O Si Si O O O Si O O O O O O O O O O Si O O O O O Si Si O Si Si O O O O Si O O O O Si Si O Si Si Si O O Si Si O Si O O O Si O O O Si O Si O O Si O O O Si O O Hf O O O Hf O Hf O O O O O O Hf O O Hf O O O O O Hf O Hf O Hf O Hf O Hf Hf O Hf Hf Hf O Hf O O Hf O O Hf O Hf O Hf O O O O O O O O Hf Hf O Hf O O O O Hf O Hf O O O O Sn O O O O Mo O Sn O O O Sn O O O Sn Sn O O O O O Mo O Sn", "tags": "10111001000001111011110001100110010111100010001010000010110100100001101012122121121112211211112112221122221222212121212211221221111211122221121211111111111111111111111111", "positions_angstrom": [[6.907, 7.542, 11.606], [4.267, 9.809, 8.864], [5.269, 2.454, 11.955], [10.259, 3.134, 13.71], [2.526, 1.132, 10.092], [1.011, 0.326, 6.817], [6.202, 9.382, 6.944], [9.805, 9.765, 12.302], [4.406, 6.244, 7.286], [1.91, 1.123, 5.716], [3.037, 5.492, 7.676], [6.726, 3.792, 5.256], [10.164, 8.204, 6.704], [1.111, 6.773, 10.176], [10.144, 0.843, 12.169], [5.889, 3.803, 12.554], [8.883, 3.089, 11.545], [7.624, 4.59, 7.674], [2.43, 9.023, 10.359], [9.148, 8.112, 16.6], [3.918, 2.931, 11.156], [4.884, 1.332, 13.045], [8.337, 10.475, 7.934], [10.288, 6.881, 9.246], [7.386, 8.302, 8.983], [2.046, 3.805, 9.44], [8.609, 9.439, 11.217], [5.408, 3.419, 7.538], [9.9, 5.67, 8.24], [1.666, 7.909, 11.201], [6.701, 7.193, 13.171], [10.489, 1.35, 7.522], [3.357, 1.663, 6.242], [2.426, 2.68, 10.564], [8.288, 2.269, 6.603], [1.18, 2.83, 11.591], [5.278, 1.958, 16.696], [0.576, 4.977, 15.913], [7.964, 8.11, 10.51], [9.252, 4.658, 5.752], [2.946, 2.609, 7.523], [0.332, 9.541, 6.091], [2.675, 7.161, 12.229], [2.288, 4.052, 7.852], [7.985, 3.82, 6.284], [8.599, 2.178, 9.238], [7.712, 2.735, 10.48], [4.647, 9.438, 7.323], [2.784, 10.225, 9.382], [0.233, 6.815, 6.069], [1.908, 10.267, 8.041], [6.268, 4.406, 8.527], [8.918, 1.454, 7.841], [4.84, 5.424, 5.92], [4.073, 3.056, 16.439], [10.433, 8.205, 8.318], [0.502, 8.719, 11.978], [6.783, 3.991, 9.976], [7.622, 9.087, 7.598], [9.096, 6.98, 10.331], [4.16, 0.255, 6.47], [5.475, 5.844, 8.494], [10.237, 2.47, 12.229], [4.175, 7.852, 7.076], [10.364, 5.351, 6.708], [8.543, 8.26, 6.545], [1.026, 4.237, 6.851], [3.818, 7.629, 13.271], [4.512, 8.985, 12.732], [4.233, 2.712, 5.326], [6.517, 1.783, 11.061], [5.255, 3.833, 5.941], [5.134, 6.562, 13.323], [6.626, 0.718, 24.683], [6.809, 2.468, 20.523], [6.63, 4.217, 24.693], [1.375, 0.716, 24.684], [8.673, 5.619, 16.374], [2.671, 9.458, 24.315], [8.187, 9.32, 19.074], [7.064, 5.862, 20.668], [9.397, 2.466, 22.924], [2.718, 3.991, 20.907], [7.556, 1.819, 18.637], [3.246, 9.079, 20.118], [9.068, 7.718, 24.736], [6.675, 5.964, 22.732], [4.151, 4.371, 19.547], [5.523, 4.352, 21.095], [6.671, 9.468, 22.726], [1.348, 5.697, 20.445], [0.181, 0.812, 21.095], [5.707, 5.925, 18.986], [5.602, 7.683, 21.046], [6.676, 2.474, 22.73], [6.974, 3.939, 17.588], [0.889, 3.197, 17.249], [1.423, 5.962, 22.732], [2.673, 2.462, 24.318], [6.627, 7.719, 24.685], [6.912, 9.478, 20.656], [4.055, 4.186, 17.598], [7.923, 9.464, 24.31], [4.143, 9.46, 22.924], [0.009, 0.716, 23.21], [7.924, 2.464, 24.314], [5.598, 9.476, 19.03], [7.924, 5.964, 24.317], [2.672, 5.959, 24.319], [0.008, 7.714, 23.211], [3.817, 7.712, 24.742], [4.274, 0.53, 19.328], [3.821, 4.21, 24.744], [2.542, 2.432, 16.5], [5.258, 7.712, 23.214], [0.519, 7.673, 21.003], [4.146, 5.962, 22.931], [9.191, 0.61, 19.017], [1.375, 7.711, 24.687], [0.012, 4.215, 23.214], [0.2, 9.519, 19.105], [1.457, 9.731, 20.634], [9.068, 0.712, 24.735], [9.395, 9.466, 22.918], [8.026, 0.749, 20.773], [3.816, 0.706, 24.737], [1.426, 2.472, 22.73], [3.151, 10.108, 17.693], [0.11, 4.236, 21.117], [3.163, 6.27, 19.771], [4.49, 7.738, 19.357], [5.262, 4.214, 23.218], [4.985, 2.437, 19.45], [1.221, 2.607, 20.518], [4.203, 7.703, 17.287], [4.148, 2.464, 22.93], [1.422, 9.463, 22.728], [9.071, 4.213, 24.738], [5.257, 0.712, 23.212], [8.173, 7.644, 21.028], [7.328, 1.964, 16.616], [1.379, 4.214, 24.692], [6.981, 0.42, 15.099], [9.396, 5.965, 22.928], [3.258, 7.711, 14.762], [9.495, 7.879, 19.509], [0.275, 6.548, 18.678], [0.26, 1.932, 18.731], [8.067, 6.494, 18.767], [9.488, 9.487, 13.853], [7.081, 5.63, 17.412], [4.318, 3.815, 15.022], [5.912, 4.66, 14.284], [9.47, 2.869, 16.53], [5.451, 0.551, 21.065], [1.448, 4.184, 18.849], [9.251, 4.156, 15.027], [4.08, 10.053, 15.36], [6.857, 8.524, 14.152], [7.366, 3.407, 15.021], [5.461, 10.222, 13.955], [0.067, 6.75, 16.686], [7.506, 5.899, 13.745], [1.449, 8.235, 16.518], [6.044, 6.061, 16.06], [8.721, 0.38, 16.919], [7.93, 4.112, 20.447], [3.178, 8.84, 16.402], [2.566, 1.032, 20.225], [8.412, 9.516, 15.458]]}, "structure_after_r2SCAN": {"cell_angstrom": [10.5, 10.5, 30.0], "elements": "O O Si O O Si O Si Si O O O Si O O O O O O O O O O Si O O O O O Si Si O Si Si O O O O Si O O O O Si Si O Si Si Si O O Si Si O Si O O O Si O O O Si O Si O O Si O O O Si O O Hf O O O Hf O Hf O O O O O O Hf O O Hf O O O O O Hf O Hf O Hf O Hf O Hf Hf O Hf Hf Hf O Hf O O Hf O O Hf O Hf O Hf O O O O O O O O Hf Hf O Hf O O O O Hf O Hf O O O O Sn O O O O Mo O Sn O O O Sn O O O Sn Sn O O O O O Mo O Sn", "tags": "10111001000001111011110001100110010111100010001010000010110100100001101012122121121112211211112112221122221222212121212211221221111211122221121211111111111111111111111111", "positions_angstrom": [[6.906, 7.466, 11.599], [4.267, 9.809, 8.864], [5.19, 2.415, 11.887], [10.107, 3.088, 13.719], [2.48, 1.121, 10.098], [1.011, 0.326, 6.817], [6.202, 9.382, 6.944], [9.78, 9.727, 12.307], [4.406, 6.244, 7.286], [1.91, 1.123, 5.716], [3.037, 5.492, 7.676], [6.726, 3.792, 5.256], [10.164, 8.204, 6.704], [1.114, 6.76, 10.147], [10.113, 0.805, 12.174], [5.818, 3.753, 12.502], [8.81, 3.038, 11.555], [7.624, 4.59, 7.674], [2.419, 9.025, 10.359], [8.908, 7.959, 16.504], [3.854, 2.942, 11.106], [4.752, 1.284, 12.951], [8.337, 10.475, 7.934], [10.288, 6.881, 9.246], [7.386, 8.302, 8.983], [1.982, 3.79, 9.426], [8.58, 9.404, 11.23], [5.408, 3.419, 7.538], [9.9, 5.67, 8.24], [1.649, 7.897, 11.171], [6.677, 7.088, 13.153], [10.489, 1.35, 7.522], [3.357, 1.663, 6.242], [2.353, 2.671, 10.554], [8.288, 2.269, 6.603], [1.11, 2.814, 11.595], [5.007, 1.911, 16.414], [0.262, 4.841, 15.843], [7.948, 8.078, 10.508], [9.252, 4.658, 5.752], [2.946, 2.609, 7.523], [0.332, 9.541, 6.091], [2.656, 7.085, 12.142], [2.288, 4.052, 7.852], [7.985, 3.82, 6.284], [8.599, 2.178, 9.238], [7.668, 2.705, 10.462], [4.647, 9.438, 7.323], [2.778, 10.223, 9.381], [0.233, 6.815, 6.069], [1.908, 10.267, 8.041], [6.268, 4.406, 8.527], [8.918, 1.454, 7.841], [4.84, 5.424, 5.92], [3.757, 2.972, 16.241], [10.433, 8.205, 8.318], [0.489, 8.691, 11.979], [6.772, 3.985, 9.974], [7.622, 9.087, 7.598], [9.098, 6.97, 10.332], [4.16, 0.255, 6.47], [5.475, 5.844, 8.494], [10.171, 2.432, 12.235], [4.175, 7.852, 7.076], [10.364, 5.351, 6.708], [8.543, 8.26, 6.545], [1.026, 4.237, 6.851], [3.769, 7.553, 13.199], [4.441, 8.926, 12.684], [4.233, 2.712, 5.326], [6.448, 1.753, 11.002], [5.255, 3.833, 5.941], [5.084, 6.497, 13.264], [6.142, 0.476, 24.601], [6.343, 2.237, 20.428], [6.145, 3.976, 24.611], [0.891, 0.474, 24.602], [8.362, 5.467, 16.402], [2.186, 9.217, 24.233], [7.79, 9.124, 19.019], [6.624, 5.634, 20.616], [8.912, 2.224, 22.842], [2.281, 3.757, 20.814], [7.189, 1.631, 18.564], [2.796, 8.844, 20.008], [8.583, 7.476, 24.654], [6.19, 5.723, 22.65], [3.711, 4.145, 19.421], [5.051, 4.112, 20.987], [6.187, 9.226, 22.644], [0.926, 5.46, 20.367], [-0.305, 0.58, 20.975], [5.321, 5.723, 18.906], [5.141, 7.442, 20.982], [6.191, 2.233, 22.648], [6.634, 3.772, 17.54], [0.558, 2.989, 17.127], [0.939, 5.72, 22.65], [2.189, 2.22, 24.236], [6.143, 7.477, 24.603], [6.485, 9.258, 20.593], [3.729, 4.037, 17.461], [7.438, 9.223, 24.228], [3.659, 9.219, 22.842], [-0.475, 0.474, 23.128], [7.439, 2.222, 24.232], [5.18, 9.247, 18.991], [7.439, 5.723, 24.235], [2.187, 5.718, 24.237], [-0.476, 7.473, 23.129], [3.332, 7.47, 24.66], [3.819, 0.277, 19.281], [3.337, 3.968, 24.662], [2.228, 2.324, 16.299], [4.773, 7.47, 23.132], [0.061, 7.435, 20.942], [3.661, 5.721, 22.849], [8.807, 0.414, 18.998], [0.89, 7.47, 24.605], [-0.472, 3.974, 23.132], [-0.197, 9.284, 19.02], [1.023, 9.503, 20.566], [8.583, 0.471, 24.653], [8.91, 9.224, 22.836], [7.557, 0.537, 20.717], [3.331, 0.465, 24.655], [0.941, 2.23, 22.648], [2.81, 9.967, 17.566], [-0.326, 4.001, 21.008], [2.744, 6.034, 19.682], [4.07, 7.494, 19.296], [4.778, 3.973, 23.136], [4.53, 2.184, 19.301], [0.794, 2.381, 20.426], [3.948, 7.56, 17.216], [3.663, 2.223, 22.848], [0.937, 9.221, 22.646], [8.586, 3.971, 24.656], [4.772, 0.471, 23.13], [7.723, 7.442, 20.973], [7.056, 1.85, 16.524], [0.894, 3.973, 24.61], [6.855, 0.368, 14.946], [8.911, 5.723, 22.846], [3.122, 7.604, 14.655], [9.079, 7.666, 19.456], [-0.096, 6.358, 18.618], [-0.104, 1.724, 18.613], [7.708, 6.261, 18.766], [9.445, 9.442, 13.856], [6.752, 5.456, 17.364], [3.987, 3.81, 14.857], [5.668, 4.592, 14.232], [9.132, 2.731, 16.409], [4.996, 0.335, 20.999], [1.112, 3.969, 18.729], [8.947, 4.087, 14.937], [4.02, 9.878, 15.371], [6.774, 8.416, 14.133], [7.09, 3.318, 14.951], [5.296, 10.195, 13.909], [-0.192, 6.604, 16.637], [7.431, 5.767, 13.74], [1.255, 7.98, 16.398], [5.765, 5.908, 15.967], [8.42, 0.216, 16.882], [7.472, 3.877, 20.425], [2.961, 8.678, 16.293], [2.12, 0.784, 20.195], [8.237, 9.405, 15.369]]}, "run_times": ["melt and quench of 2 cells with the learned potential PET-MAD, 64 runs (170 atoms): 3,435 to 5,877 s each on 4 vCPUs (AMD EPYC, Intel Xeon).", "r²SCAN relaxation, 128 runs (170 atoms): 149 to 1,060 s each on 16 vCPUs (AMD EPYC, Intel Xeon).", "HSE06 single point, 3 runs (170 atoms): 478 to 799 s each on 16 vCPUs (AMD EPYC, Intel Xeon)."]}